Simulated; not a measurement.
{"property": "binding of a point defect to a dislocation", "host": "Si", "host_structure": "diamond-cubic", "dislocation": "perfect screw dislocation", "burgers_vector": "1/2⟨110⟩, 3.85 Å long", "line": "⟨110⟩", "form": "glide set, reconstructed with a double period, which in r²SCAN lies 0.08 eV/Å above the lowest form found", "defect": "Al in place of Si", "series": ["Substitutes for Si, and its vacancy, at the perfect screw dislocation (glide set) in Si, by defect", "Al in place of Si at the dislocations of Si, by dislocation", "Substitutional Al at the perfect screw dislocation (glide set) in diamond-cubic elements, by host"], "definition": "The defect's energy in the perfect crystal less that at its best place found at the core, each over the same cell without it, so that a positive value means attraction. The defect is defined by the atoms added and removed, and may take any shape. The main value has the Fermi level at the middle of each method's own gap, and on each side the charge that HSE06 makes stable there, among those found. The cores' own bands keep their filling.", "cell": "A periodic cell of 576 atoms, 15.4 Å long along the line, has two straight dislocations of opposite sign. Each lies 19 Å from the nearest other, and the cell was strained to cancel its mean stress, except along the line. They were begun undissociated, and the cell is too small for widely split partials. One dislocation takes the defect.", "method": "Plane-wave PAW DFT in our DFT code, at 0 K, with no vibrations or spin–orbit coupling. Every run has a cutoff of 330 eV (the middle of its fade, and below the program's default for many elements) and Gaussian smearing of 0.01 eV. r²SCAN relaxed the structures, at its own lattice. The values in HSE06 and a dielectric-dependent r²SCAN hybrid (8.5% exact exchange, which is 1/ε∞ in r²SCAN) are single points on those. Each supercell's energy follows our DFT code's search for lower electronic states, magnetic ones included. The reference is a perfect supercell of 576 atoms with the same length along the line. Forces are under 0.02 eV/Å, at the k-point (¼, ¼, ¼). Charged cells have Kumagai and Oba's correction, with r²SCAN's static permittivity (a mean of 11.7), and the two cells are aligned by the potential at the atoms farthest from the cores. A charge counts only where our own test finds its carriers bound to the defect, and not spread through the cell or along a core. A carrier that only a hybrid's own relaxation would trap is missed.", "search": "At the core the learned potential PET-MAD made 63 relaxations, from unlike sites and from random leaps. At each charge of the main search another learned potential relaxed 42 starts. DFT relaxed 17 structures: the lowest of those and some sites picked for their strain or bonding, and at other charges its own lowest and some with a bond opened. The perfect crystal was searched likewise, with 3 in DFT.", "known_errors": "This kind of calculation missed its small check against measurements. In Si, r²SCAN binds neutral O 44% and neutral B 90% more strongly than measured, and neutral Au 53% more weakly, though measurements average over sites. A weaker check of sites, mostly against images of nitride alloys, passed with 9 of 10: in eight cases in GaN, AlN and diamond (four from one experiment) r²SCAN puts the solute on the observed side of the core, as its size alone would, and in GaN it picks the dislocation that gathers more Al, but not the one that gathers more Mg. Binding energies in other hosts, and the charge levels, are unchecked. In 15 repeats, a cell with 1.8 times the atoms changed r²SCAN's binding by 0.025 eV (3%) on average, and by up to 0.08 eV (20%) for a charged dopant in GaAs. In 5, a longer line changed it by 0.016 eV (1%) on average. In 29 random cases, two searches from different seeds, one twice as wide and neither with exchanges of atoms, gave main values within 0.05 eV in 25. For a vacancy and an interstitial in SiC they differed by 0.6 and 0.7 eV (19 and 66%). In 6 cases the energy at some charge differed by over 0.1 eV, so the other charges and the levels are less sure. On 67 bindings in 14 semiconductors, r²SCAN in VASP differed by 0.024 eV (2%) on average, and at most by 0.18 eV (43%), for Cu in InP. That leaves out five in which VASP ended in another spin state, and those in which it gave no value. In 58 tests of r²SCAN, PBEsol and RPBE on small cells, these settings gave forces within 0.5% of those at 600 eV with the default cores.", "charge": {"at_the_core": -1, "in_the_perfect_crystal": -1}, "binding_energy_eV": {"r²SCAN": 0.36, "HSE06": 0.36, "dielectric-dependent r²SCAN hybrid": 0.36}, "agreement": "All find attraction. They span 0.00 eV, or 0% of their mean size.", "by_charge": {"+3": {"r²SCAN at the core": "leaves holes in a band", "r²SCAN in the perfect crystal": "not calculated"}, "+1": {"r²SCAN at the core": "4 Si at 2.41–2.52 Å, 0.0 μB, but not stable while the clean core is neutral, so the core itself may hold these carriers", "r²SCAN in the perfect crystal": "leaves holes in a band"}, "0": {"r²SCAN at the core": "4 Si at 2.40–2.52 Å, 1.0 μB, but not stable while the clean core is neutral, so the core itself may hold these carriers", "r²SCAN in the perfect crystal": "leaves holes in a band"}, "−1": {"r²SCAN at the core": "4 Si at 2.39–2.57 Å, 0.0 μB", "r²SCAN in the perfect crystal": "4 Si at 2.41–2.42 Å, 0.0 μB", "binding_eV": {"r²SCAN": 0.36, "HSE06": 0.36}}}, "charge_levels": {"about": "Transitions between the charges that count, in eV above the perfect crystal's valence edge, so with no shallow, hydrogen-like ones. HSE06 has only the charges that r²SCAN makes stable in or near its gap, at the core or in the crystal. The core's are given only within the window in which the clean core stays neutral, as judged by the clean array's bands and by opening a bond to trap two carriers.", "r²SCAN": {"crystal's_gap": 0.77, "in_the_perfect_crystal": "none found", "window": [0.21, 0.57], "at_the_core": "none found", "binding_eV_with_the_Fermi_level_at_the_window's_ends": [0.36, 0.36]}, "HSE06": {"crystal's_gap": 1.15, "in_the_perfect_crystal": "none found", "window": [0.22, 0.95], "at_the_core": "none found", "binding_eV_with_the_Fermi_level_at_the_window's_ends": [0.37, 0.36]}}, "by_place": {"about": "r²SCAN's binding at each unlike place that it relaxed, with the charge −1 there and in the perfect crystal.", "columns": ["x from the core's middle (Å)", "y", "the clean site's volume (% over the crystal's)", "nearest atoms", "binding (eV)"], "rows": [[0.8, -0.6, 4.7, "4 Si at 2.39–2.57 Å", 0.36], [0.8, -0.5, 4.5, "4 Si at 2.39–2.57 Å", 0.35], [-2.8, -0.4, 4.8, "4 Si at 2.42–2.48 Å", 0.3], [0.6, -2.7, 4.9, "4 Si at 2.42–2.48 Å", 0.3], [2.7, 2.6, 1.9, "4 Si at 2.36–2.53 Å", 0.27], [-9.4, -9.8, 0.1, "4 Si at 2.41–2.42 Å", 0.0, "between the dislocations"], [-4.1, 0.4, -3.7, "4 Si at 2.37–2.46 Å", -0.03]]}, "structures_in_r²SCAN": {"about": "Of the main states. Atoms are given in Å from the guest, with z along the line, and at the core y normal to {111}. The crystal's nearest neighbours are 2.36 Å apart. A Löwdin charge depends on its basis, and suits only a comparison of the two places.", "clean_core": {"period_ang": 7.7, "in_7.70_ang_of_line": {"rings_of_3_4_5_or_7_atoms": {"5": 4, "7": 8}, "atoms_without_their_four_usual_neighbours": {}}, "shortest_and_longest_bonds_ang": {"Si–Si": [2.29, 2.52]}, "least_and_greatest_bond_angle_deg": [92, 126]}, "at_the_core": {"ang_from_the_core's_middle": 0.9, "clean_site's_Voronoi_volume_percent_over_the_crystal's": 4.7, "clean_site's_neighbours": {"Si": 4}, "electron's_potential_energy_at_the_clean_site_over_the_far_atoms'_eV": -0.16, "nearest_atoms": "4 Si at 2.39–2.57 Å", "ang_off_its_site": 0.04, "host_atoms_that_moved_over_0.3_bonds": 0, "Lowdin_charge_e": 0.05, "moment_added_to_the_cell_muB": 0.0, "charge_correction_eV": 0.06, "atoms": ["Al 0.00 0.00 0.00", "Si -0.09 -2.37 0.29", "Si -1.59 1.11 1.43", "Si 2.07 0.92 0.99", "Si 0.00 0.00 -2.57", "Si 3.30 0.12 -0.92", "Si 2.14 0.89 -2.78", "Si -1.44 3.31 0.47", "Si 1.06 -3.15 -1.55", "Si -2.33 -2.96 -0.23", "Si -3.68 0.20 1.09", "Si 1.01 -2.98 2.33", "Si -0.09 -2.22 -3.44", "Si 0.78 4.02 -0.18", "Si 1.99 3.23 1.60", "Si 3.24 -2.24 -1.25"]}, "in_the_perfect_crystal": {"nearest_atoms": "4 Si at 2.41–2.42 Å", "ang_off_its_site": 0.0, "host_atoms_that_moved_over_0.3_bonds": 0, "Lowdin_charge_e": 0.04, "moment_added_to_the_cell_muB": 0.0, "charge_correction_eV": 0.06, "atoms": ["Al 0.00 0.00 0.00", "Si 1.14 -0.81 1.97", "Si 1.14 -0.81 -1.97", "Si -2.28 -0.81 0.00", "Si 0.00 2.42 0.00", "Si 0.01 -0.01 3.86", "Si 0.01 -0.01 -3.86", "Si -2.25 -3.15 0.00", "Si -3.36 -0.01 1.92", "Si 2.22 3.17 0.00", "Si -1.11 3.17 1.92", "Si 1.12 -3.15 1.94", "Si 3.34 -0.01 1.94", "Si 1.12 -3.15 -1.95", "Si -3.36 -0.01 -1.92", "Si 3.34 -0.01 -1.95", "Si -1.11 3.17 -1.92"]}}, "run_times": ["r²SCAN relaxation of the host alone in the dipole's cell, with a search for lower electronic states, in our DFT code (576 atoms): 301 s on 32 vCPUs (AMD EPYC).", "a search of a defect's sites and shapes, with the learned potential PET-MAD, 2 runs (576 atoms): 217 to 262 s each on 16 vCPUs (AMD EPYC).", "r²SCAN relaxation of the defect in the dipole's cell, with a search for lower electronic states, in our DFT code, 17 runs (576 atoms): 26 to 50 s each on one H100.", "relaxations with a learned potential, and not DFT, 7 runs (576 atoms): 3 to 8 s each on one shared H100.", "HSE06 single point of the defect in the dipole's cell, with a search for lower electronic states, in our DFT code, 4 runs (576 atoms): 46 to 226 s each on one H100.", "HSE06 single point of the host alone in the dipole's cell, with a search for lower electronic states, in our DFT code (576 atoms): 44 s on one H200.", "r²SCAN relaxation of carriers that the clean core traps, in the dipole's cell, with a search for lower electronic states, in our DFT code, 2 runs (576 atoms): 362 to 719 s each on 32 vCPUs (AMD EPYC).", "dielectric-dependent r²SCAN hybrid single point of the defect in the dipole's cell, with a search for lower electronic states, in our DFT code (576 atoms): 60 s on one H100.", "dielectric-dependent r²SCAN hybrid single point of the host alone in the dipole's cell, with a search for lower electronic states, in our DFT code (576 atoms): 59 s on one H200.", "r²SCAN relaxation of the host alone in the perfect supercell, with a search for lower electronic states, in our DFT code (576 atoms): 321 s on 32 vCPUs (AMD EPYC).", "r²SCAN relaxation of the defect in the perfect supercell, with a search for lower electronic states, in our DFT code, 3 runs (576 atoms): 478 to 1,594 s each on 32 vCPUs (AMD EPYC).", "HSE06 single point of the defect in the perfect supercell, with a search for lower electronic states, in our DFT code (576 atoms): 44 s on one H200.", "HSE06 single point of the host alone in the perfect supercell, with a search for lower electronic states, in our DFT code (576 atoms): 47 s on one H100.", "dielectric-dependent r²SCAN hybrid single point of the defect in the perfect supercell, with a search for lower electronic states, in our DFT code (576 atoms): 55 s on one H200.", "dielectric-dependent r²SCAN hybrid single point of the host alone in the perfect supercell, with a search for lower electronic states, in our DFT code (576 atoms): 56 s on one H200."]}